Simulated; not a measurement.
{"formula": "WMoS4", "space_group": "P-6m2", "property": "point defect", "of": {"defect": "S on W's site"}, "method": {"name": "HSE06 supercell at one k-point, with the atoms held where r²SCAN+rVV10 left them after a search in PBEsol, and corrected for its size", "program": "VASP 6.6.1, with our DFT code for the band gap and the permittivities, and pydefect 0.10.1 for the correction", "known_error": "This sort of defect wasn't checked systematically, but donors' levels deeper than 0.1 eV were 0.3 eV from measured ones on average, and anion vacancies' 0.5 eV."}, "notes": ["Charges from +2 to −2 were calculated, in a supercell of 54 atoms whose images lie 9.5 Å apart. There, at one mean-value k-point, away from Γ, VASP relaxed 15 defect structures with PBEsol, and then, with r²SCAN+rVV10, the best at each charge that the defect held. A relaxation stops, often at its first step in the second functional, once it is predicted to gain under 4 meV more in the first or 8 meV in the second, and that gain is counted. One that runs out of steps may have up to 50 meV left. The size correction (after Kumagai and Oba) uses a static permittivity of 5.6 to 14.1 by axis.", "Only the nearest neighbours are listed, so longer bonds may be left out."], "caution": "The crystal's structure or ground state is in some doubt; see the notes after the results.", "values": {"host_band_gap_eV": 1.37, "stable_charges": [0, -1], "transition_levels": [{"charges": "0/-1", "above_valence_band_eV": 1.0, "below_conduction_band_eV": 0.37}]}, "structure": {"cell": {"a": 3.171, "c": 12.464}, "sites": [["W", "1a", 0, 0, 0], ["Mo", "1d", "1/3", "2/3", 0.5], ["S", "2g", 0, 0, 0.3751], ["S", "2h", "1/3", "2/3", 0.1253]], "relaxed_in": "r²SCAN+rVV10", "starting_structure": "a calculated one from the Alexandria database"}, "ground_state": {"method": "r²SCAN+rVV10", "program": "our DFT code", "energy_above_hull_meV_per_atom": 0, "magnetic_order": "none"}, "notes_on_the_results": {"notes": ["VASP then ran HSE06 on four of the defect's structures and on the perfect cell, with the atoms held. Those are the states that were stable in r²SCAN or might become so, and the hybrid hasn't tested any other charge. The valence-band top is the perfect cell's highest level, moved by r²SCAN's step from its k-point to the true top, and the gap of 1.4 eV is HSE06's by our DFT code. These values leave out spin–orbit coupling, which narrows the ground state's gap by 0.02 eV.", "As the Fermi level rises through the gap, the defect's charge goes from 0 to −1. (0/−1) lies 1.00 eV above the valence-band top and 0.37 eV below the conduction-band bottom. No positive state was found to be stable in the gap (though the crossing (+1/0) lies only 0.13 eV inside the valence band).", "Counting from the valence-band top, the study from r²SCAN+rVV10's energies, in the same gap, has (0/−1) at 0.92 eV.", "At a charge of 0, it has 4 S at 2.29 Å and 2 W at 2.60 Å, where W had 6 S at 2.41 Å (of which 2 S are now 3.03 Å away), and lies 0.7 Å off the site. At a charge of −1, with one unpaired electron and 69% of the atoms' spin on two W, it has 4 S at 2.30 Å and 2 W at 2.61 Å, where W had 6 S at 2.41 Å (of which 2 S are now 3.04 Å away), and lies 0.7 Å off the site.", "The remaining notes are on the crystal's structure and ground state.", "The crystal's relaxation began in space group P3m1 with 6 atoms in the primitive cell, and ended within 0.03 Å of the higher symmetry of space group P-6m2.", "At its size, the gap in r²SCAN+rVV10 is typically 20 to 40% too narrow, by our tests, and can be under half the real one."]}, "run_times": {"this_property": ["Our DFT code, r²SCAN single point, 2 runs (6 atoms): 5 s (98 k-points) and 8 s (432 k-points) on 4 vCPUs (AMD EPYC).", "Our DFT code, r²SCAN single point with band energies, 3 runs (6 atoms, 225 k-points): from 5 s (bands at 17 k-points) to 13 s (bands at 179 k-points) on 4 vCPUs (AMD EPYC), summing to 24 s.", "Our DFT code, HSE06 single point with band energies (6 atoms, 225 k-points, bands at 1 k-point): 37 s on 16 vCPUs (AMD EPYC).", "Our DFT code, HSE06 single point (6 atoms, 225 k-points): 27 s on 16 vCPUs (AMD EPYC).", "Our DFT code, r²SCAN DFPT Γ-point phonons, permittivity and Born charges with their ground state (6 atoms, 225 k-points, 4,704-point non-uniform k-mesh for the field's response in a reduced basis): 7.6 min on 16 vCPUs (AMD EPYC).", "pydefect, finite-size charge corrections, 16 runs: 2 to 3 s each on 4 vCPUs, summing to 46 s.", "Its runs, timed or not, include those on the perfect crystal, and the semilocal search for the defect's structures."]}}